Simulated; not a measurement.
{"formula": "K3Nb2AsSe11", "space_group": "Cc", "property": "an insulator's quasiparticle gap, with spin–orbit coupling", "method": {"name": "G₀W₀ with spin–orbit coupling, starting from the crystal as relaxed in r²SCAN+rVV10", "program": "dft", "run_in": "G₀W₀ with spin–orbit coupling", "as_run": ["G₀W₀ from r²SCAN, by the DFT code, on the structure that r²SCAN+rVV10 relaxed in the DFT code, with the screening's full dependence on frequency and without phonons. Each band edge is then moved as spin–orbit coupling moves it in r²SCAN."], "by_quantity": ["band gap, least direct gap: G₀W₀ from r²SCAN, plus r²SCAN's shift by spin–orbit coupling"], "in_general": "One step of many-body perturbation theory corrects the band edges, usually r²SCAN's. With elements beyond Ni, each then moves as spin–orbit coupling moves it in r²SCAN. Excitons and phonons are left out. On 23 heavy-atom crystals it missed measured gaps by 0.2 eV on average and 0.9 at worst, mostly too wide. Beyond those, CsF's was 0.8 too narrow. Copper's filled d levels make gaps about 1 eV too narrow, probably partly because our basis is incomplete. The DFT code calculates the quasiparticle levels, and r²SCAN's with and without the coupling. Our own scripts extrapolate the first in plane waves and k-points, interpolate them onto the crystal's denser bands, and add the coupling's effect.", "caveats": ["No parameter was fitted to measurement, but r²SCAN is G₀W₀'s usual start here because it came nearest to measured gaps in tests, which may have included this crystal."]}, "notes": ["G₀W₀ from r²SCAN, by the DFT code, on the structure that r²SCAN+rVV10 relaxed in the DFT code, with the screening's full dependence on frequency and without phonons. Each band edge is then moved as spin–orbit coupling moves it in r²SCAN."], "values": {"band_gap_by_G₀W₀_plus_r²SCAN's_shift_by_spin–orbit_coupling_in_eV": 2.23, "least_direct_gap_by_G₀W₀_plus_r²SCAN's_shift_by_spin–orbit_coupling_in_eV": 2.28, "excess_of_the_least_direct_gap_over_the_band_gap_by_G₀W₀_plus_r²SCAN's_shift_by_spin–orbit_coupling_in_eV": 0.04}, "structure": {"cell": {"a": 14.928, "b": 12.868, "c": 9.944, "beta": 100.68}, "sites": [["K", "4a", 0, 0.0687, 0], ["K", "4a", 0.1174, 0.4192, 0.7527], ["K", "4a", 0.2453, 0.0758, 0.6643], ["Nb", "4a", 0.1996, 0.2265, 0.2715], ["Nb", "4a", 0.3851, 0.2927, 0.0865], ["As", "4a", 0.4619, 0.1501, 0.8164], ["Se", "4a", 0.0391, 0.1704, 0.6717], ["Se", "4a", 0.0881, 0.3115, 0.0707], ["Se", "4a", 0.1184, 0.3494, 0.4265], ["Se", "4a", 0.127, 0.0751, 0.3305], ["Se", "4a", 0.2031, 0.2017, 0.0107], ["Se", "4a", 0.2995, 0.4658, 0.0251], ["Se", "4a", 0.3088, 0.4064, 0.2503], ["Se", "4a", 0.3334, 0.2465, 0.4824], ["Se", "4a", 0.3695, 0.1548, 0.293], ["Se", "4a", 0.393, 0.3168, 0.8251], ["Se", "4a", 0.3957, 0.0916, 0.0096]], "relaxed_in": "r²SCAN+rVV10", "starting_structure": "a measured one from the Crystallography Open Database"}, "notes_on_the_results": {"notes": ["Band gap in G₀W₀, with spin–orbit coupling: 2.23 eV, indirect, from a point near k = (0, 0.62, 0.02) to the zone-boundary point k = (1, 0, −0.5). The least direct gap is 2.28 eV, at a point near k = (0.76, 0.06, −0.59). Other k-points, in another valley or along a flat band, lie so near an edge in energy that whether the gap is direct is too close to tell. Taken at face value, the valence band is 0.03 eV lower at the zone-boundary point k = (0.5, 0.5, −0.5) than at a point near k = (0, 0.62, 0.02). Here k is in the reciprocal axes of the conventional cell. Without the coupling the band gap is 2.27 eV. The steps and the error that follow are of that gap.", "In r²SCAN without rVV10, G₀W₀'s two edge states lie 1.47 eV apart. With bare exact exchange in place of r²SCAN's exchange and correlation they would lie 7.3 eV apart, so screening takes back 5.0 eV. The quasiparticles' weights Z are 0.74 at the top and 0.76 at the bottom.", "Convergence: 8 k-points, with the screening and the empty bands cut off at 100 eV, give an unconverged 2.25 eV. Extrapolating the mesh, from 2 and 8 points, changes that by +0.01 eV. Extrapolating the basis, by runs with harder PAW files and cutoffs of up to 260 eV on a coarser mesh, and by a remainder that is fitted to higher cutoffs in small cells, changes it by +0.02 eV. The numerical error is about ±0.06 eV, mostly from the basis."], "on_the_method": {"caveats": ["The numerical error is about ±0.06 eV, mostly from the basis."], "uncertainty_of_the_calculation": {"band gap": "0.06 eV"}}}, "run_times": {"this_calculation": ["G₀W₀@r²SCAN quasiparticle energies with their ground state, 3 runs (34 atoms): from 31 s (1 k-point, 2,537 bands, 105 eV screening cutoff) to 93 s (2 k-points, 2,375 bands, 100 eV screening cutoff) on 16 vCPUs, summing to 2.7 min.", "G₀W₀@r²SCAN quasiparticle energies with their ground state, 3 runs (34 atoms): from 46 s (1 k-point, 4,761 bands, 165 eV screening cutoff) to 3.2 min (1 k-point, 9,179 bands, 260 eV screening cutoff) on 60 vCPUs (AMD EPYC), summing to 5.3 min.", "r²SCAN single point (34 atoms, 12 k-points): 25 s on 4 vCPUs (AMD EPYC).", "r²SCAN single point (34 atoms, 45 k-points): 68 s on 16 vCPUs (Intel Xeon).", "r²SCAN single point with band energies, 4 runs (34 atoms, 12 k-points): from 13 s (bands at 3 k-points) to 2.0 min (bands at 45 k-points) on 16 vCPUs, summing to 4.4 min.", "r²SCAN+SOC single point with band energies (34 atoms, 12 k-points, with a search for the band edges over many further k-points): 1.8 min on 16 vCPUs (AMD EPYC).", "r²SCAN+rVV10 single point with band energies (34 atoms, 12 k-points, bands at 4 k-points): 15 s on 16 vCPUs (AMD EPYC).", "Together these used 8.1 vCPU-hours."]}}